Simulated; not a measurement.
{"formula": "Fe5Co24", "space_group": "I-43m", "property": "magnetic ground state among collinear orders", "method": {"name": "r²SCAN", "program": "dft", "known_error": "On metals of V to Ni other than oxides and halides in our tests, it told rightly whether a magnet has a net moment or is an antiferromagnet in 82 of 96, made strong magnets' net moments 14% too large on average, and gave moments to 13 of 22 that have no magnetic order. Its competing phases and elements may have used any of our builds. Put on one zero, their energies agreed within 0.13 meV per atom in nine of ten, but about one magnetic run in fifty ended in another state."}, "notes": ["The moments are spins alone, and a site's is that within a sphere whose radius is about 0.4 of its atom's shortest bond.", "A label such as Fe1 counts that element's sites, in the structure's order.", "Moments that are too large can reverse the polarisation's sign, as they do in iron.", "r²SCAN puts the magnetic metals Cr, Fe and Co too low in energy beside many of their compounds, so one that has been made can seem unstable, most of all where that element is among its competing phases.", "In our tests r²SCAN made most magnetic metals' net moments too large, a few by over half. A weak moment can be several times too large, and even a large one may not be real."], "caution": "Some of these results are doubtful; see the notes after them.", "values": {"magnetic_order": "ferromagnetic", "kind_of_order_is_decided_in_this_method": true, "net_moment_μB_per_formula_unit": 57.86, "magnetisation_T": 2.11, "site_moments_μB": {"Fe1": 3.14, "Fe2": 3.03, "Co1": 1.94, "Co2": 1.95}, "spin_polarisation_at_fermi_level_percent": -73, "list_of_orders": [{"order": "parallel spins", "energy_meV_per_magnetic_atom": 0}, {"order": "spins opposed in none of the Co1–Co2 pairs at 2.31 Å, none at 2.43 Å, none of the Co2–Fe2 pairs at 2.43 Å and all of the Co1–Fe1 pairs at 2.68 Å", "energy_meV_per_magnetic_atom": 41}, {"order": "spins opposed in none of the Co1–Co2 pairs at 2.31 Å, none at 2.43 Å, all of the Co2–Fe2 pairs at 2.43 Å and none of the Co1–Fe1 pairs at 2.68 Å", "energy_meV_per_magnetic_atom": 200}, {"order": "Co opposed to Fe (spins opposed in none of the Co1–Co2 pairs at 2.31 Å, none at 2.43 Å, all of the Co2–Fe2 pairs at 2.43 Å and all of the Co1–Fe1 pairs at 2.68 Å)", "energy_meV_per_magnetic_atom": 227}]}, "structure": {"cell": {"a": 8.614}, "sites": [["Fe", "2a", 0, 0, 0], ["Fe", "8c", 0.1833, 0.1833, 0.1833], ["Co", "24g", 0.0912, 0.0912, 0.7171], ["Co", "24g", 0.1419, 0.1419, 0.4592]], "relaxed_in": "r²SCAN", "starting_structure": "a calculated one from the Alexandria database"}, "ground_state": {"method": "r²SCAN", "program": "dft", "energy_above_hull_meV_per_atom": 61}, "notes_on_the_results": {"notes": ["By their coarse meshes of k-points, the list's energies can be several meV off.", "The polarisation is averaged over about 0.1 eV, and is negative since it favours the minority spin.", "This is the lowest state found from 19 collinear starts. The list's distances and energies, per Fe or Co atom, are from rougher runs with fewer k-points, on the structure relaxed from parallel spins. With the full k-points, and relaxed only where that promised a gain, the best other state lies 41 meV per Fe or Co atom higher. The list leaves out further states, from +250 up."]}}